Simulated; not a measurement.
{"series": "A film of polar (Pca2₁) ZrO₂ (111), at the polar bulk's lattice, between Ru(0001) electrodes", "what_changes": "the film's thickness", "about": "These values are gathered from the members' own records, and the series may have further members that aren't given here. A pair of members is compared in the methods that have both. The methods disagree on it if two put it in opposite orders, each by more than any stated margin, and it's otherwise too close to tell if one is within that margin. Signs are counted likewise. A percentage is null where the mean size is within the margin. Agreement between methods doesn't show that they're right.", "quantities": [{"quantity": "the upward polarisation in the film's middle, as a share of the bulk's at the same strain, after relaxing from the upward state", "methods_and_checks": ["Each is a shorted, periodic stack at 0 K, relaxed in r²SCAN+rVV10 in VASP from one domain, with interfaces that the learned potential PET-MAD proposed. The other methods are single points on that structure. The electrodes are strained onto the film, by amounts and in cells that can differ between members. An alloy is one ordered arrangement. A stack with an electrode of pure Fe, Co or Ni has collinear spin, and any other has no spin, even if it's magnetic. The barriers' changes on switching also miss our mark. Eight are a mean of 0.7 eV (130%) from measured ones, which is worse than guessing no change. SrRuO₃'s screening length on BaTiO₃ is 2.1 and 3.4 times two measured ones. An electrode twice as thick moved two stacks' changes by 0.05 eV (14 and 10%). Faces of nearly the same energy can have very different barriers, and the search can miss a lower one. Between HfO₂, Hf₀.₅Zr₀.₅O₂ and ZrO₂ on one electrode, beyond the usual shift between those films, 30% of the barriers differed by over 0.25 eV (14% of their mean), and the worst by 2.5 eV, which can reverse the change on switching. So such a difference may come from the face that was found, and not from the film or electrode."], "members": [{"member": "4 cation planes", "note": "It has doubts on its thinness.", "r²SCAN+rVV10": 1.19}, {"member": "6 cation planes", "r²SCAN+rVV10": 1.12}, {"member": "8 cation planes", "r²SCAN+rVV10": 1.09}, {"member": "10 cation planes", "r²SCAN+rVV10": 1.07}]}, {"quantity": "the electron barrier at the top electrode, with the polarisation pointing towards it, with HSE06's band edges, in eV", "methods_and_checks": ["Each is a shorted, periodic stack at 0 K, relaxed in r²SCAN+rVV10 in VASP from one domain, with interfaces that the learned potential PET-MAD proposed. The other methods are single points on that structure. The electrodes are strained onto the film, by amounts and in cells that can differ between members. An alloy is one ordered arrangement. A stack with an electrode of pure Fe, Co or Ni has collinear spin, and any other has no spin, even if it's magnetic. A barrier is the distance from the Fermi level to the film's band edge, extrapolated to its outermost cations along the straight line of the electrostatic potential at its middle's atoms, whose slope is the field. In a polar (001) fluorite that line is fitted with a tail from each face, which falls to 31% a plane, so its field is the one that the middle would have without the faces' distortions. The values with HSE06's edges are r²SCAN+rVV10's, moved by HSE06's shift of the edge in the film's bulk, so for one bulk their changes are r²SCAN+rVV10's own. These ideal interfaces miss our marks against measured ones, which are rough, oxidised and full of defects. Our 52 barriers with HSE06's edges are a mean of 0.6 eV (28%) off, counting three that we couldn't calculate as wholly wrong, and their changes between electrodes 0.47 eV (94%), with 71% of signs right. In GaN the Fermi level always came out too near the valence band, by up to 1.2 eV. In our own tests, HSE06 in the whole stack differed from its edges alone by a mean of 0.15 eV, and by up to 0.7 (25%). An electrode twice as thick moved two stacks' barriers by up to 0.07 eV (3%), and Quantum ESPRESSO matched VASP's PBEsol barriers to a mean of 0.01 eV (under 1%). Faces of nearly the same energy can have very different barriers, and the search can miss a lower one. Between HfO₂, Hf₀.₅Zr₀.₅O₂ and ZrO₂ on one electrode, beyond the usual shift between those films, 30% of the barriers differed by over 0.25 eV (14% of their mean), and the worst by 2.5 eV, which can reverse the change on switching. So such a difference may come from the face that was found, and not from the film or electrode."], "members": [{"member": "6 cation planes", "HSE06's edges on r²SCAN+rVV10's line-up": 2.27}, {"member": "8 cation planes", "HSE06's edges on r²SCAN+rVV10's line-up": 2.3}, {"member": "10 cation planes", "HSE06's edges on r²SCAN+rVV10's line-up": 2.29}]}, {"quantity": "the electron barrier at the top electrode, with the polarisation pointing towards it, in eV", "methods_and_checks": ["Each is a shorted, periodic stack at 0 K, relaxed in r²SCAN+rVV10 in VASP from one domain, with interfaces that the learned potential PET-MAD proposed. The other methods are single points on that structure. The electrodes are strained onto the film, by amounts and in cells that can differ between members. An alloy is one ordered arrangement. A stack with an electrode of pure Fe, Co or Ni has collinear spin, and any other has no spin, even if it's magnetic. A barrier is the distance from the Fermi level to the film's band edge, extrapolated to its outermost cations along the straight line of the electrostatic potential at its middle's atoms, whose slope is the field. In a polar (001) fluorite that line is fitted with a tail from each face, which falls to 31% a plane, so its field is the one that the middle would have without the faces' distortions. These ideal interfaces miss our marks against measured ones, which are rough, oxidised and full of defects. Our 52 barriers with HSE06's edges are a mean of 0.6 eV (28%) off, counting three that we couldn't calculate as wholly wrong, and their changes between electrodes 0.47 eV (94%), with 71% of signs right. In GaN the Fermi level always came out too near the valence band, by up to 1.2 eV. In our own tests, HSE06 in the whole stack differed from its edges alone by a mean of 0.15 eV, and by up to 0.7 (25%). An electrode twice as thick moved two stacks' barriers by up to 0.07 eV (3%), and Quantum ESPRESSO matched VASP's PBEsol barriers to a mean of 0.01 eV (under 1%). Faces of nearly the same energy can have very different barriers, and the search can miss a lower one. Between HfO₂, Hf₀.₅Zr₀.₅O₂ and ZrO₂ on one electrode, beyond the usual shift between those films, 30% of the barriers differed by over 0.25 eV (14% of their mean), and the worst by 2.5 eV, which can reverse the change on switching. So such a difference may come from the face that was found, and not from the film or electrode."], "members": [{"member": "6 cation planes", "r²SCAN+rVV10": 1.86, "PBEsol": 1.58, "LDA": 1.53, "RPBE": 1.64, "TASK": 2.21}, {"member": "8 cation planes", "r²SCAN+rVV10": 1.89, "PBEsol": 1.61, "LDA": 1.56, "RPBE": 1.67, "TASK": 2.24}, {"member": "10 cation planes", "r²SCAN+rVV10": 1.89, "PBEsol": 1.6, "LDA": 1.56, "RPBE": 1.66, "TASK": 2.23}], "agreement": {"margin": 0.05, "all methods": {"on_each_member's_sign": {"agree": 3, "disagree": 0}, "on_each_pair's_order": {"agree": 0, "disagree": 0, "too_close_to_tell": 3}}, "PBEsol against r²SCAN+rVV10": {"on_each_member's_sign": {"agree": 3, "disagree": 0}, "on_each_pair's_order": {"agree": 0, "disagree": 0, "too_close_to_tell": 3}, "mean_difference": -0.283, "mean_absolute_difference_as_percent_of_the_mean_size": 15.1, "mean_absolute_difference_in_changes_between_members_as_percent_of_their_mean_size": null}, "LDA against r²SCAN+rVV10": {"on_each_member's_sign": {"agree": 3, "disagree": 0}, "on_each_pair's_order": {"agree": 0, "disagree": 0, "too_close_to_tell": 3}, "mean_difference": -0.33, "mean_absolute_difference_as_percent_of_the_mean_size": 17.6, "mean_absolute_difference_in_changes_between_members_as_percent_of_their_mean_size": null}, "RPBE against r²SCAN+rVV10": {"on_each_member's_sign": {"agree": 3, "disagree": 0}, "on_each_pair's_order": {"agree": 0, "disagree": 0, "too_close_to_tell": 3}, "mean_difference": -0.223, "mean_absolute_difference_as_percent_of_the_mean_size": 11.9, "mean_absolute_difference_in_changes_between_members_as_percent_of_their_mean_size": null}, "TASK against r²SCAN+rVV10": {"on_each_member's_sign": {"agree": 3, "disagree": 0}, "on_each_pair's_order": {"agree": 0, "disagree": 0, "too_close_to_tell": 3}, "mean_difference": 0.347, "mean_absolute_difference_as_percent_of_the_mean_size": 18.4, "mean_absolute_difference_in_changes_between_members_as_percent_of_their_mean_size": null}}}, {"quantity": "the electron barrier at the top electrode, with the polarisation pointing away from it, with HSE06's band edges, in eV", "methods_and_checks": ["Each is a shorted, periodic stack at 0 K, relaxed in r²SCAN+rVV10 in VASP from one domain, with interfaces that the learned potential PET-MAD proposed. The other methods are single points on that structure. The electrodes are strained onto the film, by amounts and in cells that can differ between members. An alloy is one ordered arrangement. A stack with an electrode of pure Fe, Co or Ni has collinear spin, and any other has no spin, even if it's magnetic. A barrier is the distance from the Fermi level to the film's band edge, extrapolated to its outermost cations along the straight line of the electrostatic potential at its middle's atoms, whose slope is the field. In a polar (001) fluorite that line is fitted with a tail from each face, which falls to 31% a plane, so its field is the one that the middle would have without the faces' distortions. The values with HSE06's edges are r²SCAN+rVV10's, moved by HSE06's shift of the edge in the film's bulk, so for one bulk their changes are r²SCAN+rVV10's own. These ideal interfaces miss our marks against measured ones, which are rough, oxidised and full of defects. Our 52 barriers with HSE06's edges are a mean of 0.6 eV (28%) off, counting three that we couldn't calculate as wholly wrong, and their changes between electrodes 0.47 eV (94%), with 71% of signs right. In GaN the Fermi level always came out too near the valence band, by up to 1.2 eV. In our own tests, HSE06 in the whole stack differed from its edges alone by a mean of 0.15 eV, and by up to 0.7 (25%). An electrode twice as thick moved two stacks' barriers by up to 0.07 eV (3%), and Quantum ESPRESSO matched VASP's PBEsol barriers to a mean of 0.01 eV (under 1%). Faces of nearly the same energy can have very different barriers, and the search can miss a lower one. Between HfO₂, Hf₀.₅Zr₀.₅O₂ and ZrO₂ on one electrode, beyond the usual shift between those films, 30% of the barriers differed by over 0.25 eV (14% of their mean), and the worst by 2.5 eV, which can reverse the change on switching. So such a difference may come from the face that was found, and not from the film or electrode."], "members": [{"member": "6 cation planes", "HSE06's edges on r²SCAN+rVV10's line-up": 2.04}, {"member": "8 cation planes", "HSE06's edges on r²SCAN+rVV10's line-up": 2.04}, {"member": "10 cation planes", "HSE06's edges on r²SCAN+rVV10's line-up": 2.04}]}, {"quantity": "the electron barrier at the top electrode, with the polarisation pointing away from it, in eV", "methods_and_checks": ["Each is a shorted, periodic stack at 0 K, relaxed in r²SCAN+rVV10 in VASP from one domain, with interfaces that the learned potential PET-MAD proposed. The other methods are single points on that structure. The electrodes are strained onto the film, by amounts and in cells that can differ between members. An alloy is one ordered arrangement. A stack with an electrode of pure Fe, Co or Ni has collinear spin, and any other has no spin, even if it's magnetic. A barrier is the distance from the Fermi level to the film's band edge, extrapolated to its outermost cations along the straight line of the electrostatic potential at its middle's atoms, whose slope is the field. In a polar (001) fluorite that line is fitted with a tail from each face, which falls to 31% a plane, so its field is the one that the middle would have without the faces' distortions. These ideal interfaces miss our marks against measured ones, which are rough, oxidised and full of defects. Our 52 barriers with HSE06's edges are a mean of 0.6 eV (28%) off, counting three that we couldn't calculate as wholly wrong, and their changes between electrodes 0.47 eV (94%), with 71% of signs right. In GaN the Fermi level always came out too near the valence band, by up to 1.2 eV. In our own tests, HSE06 in the whole stack differed from its edges alone by a mean of 0.15 eV, and by up to 0.7 (25%). An electrode twice as thick moved two stacks' barriers by up to 0.07 eV (3%), and Quantum ESPRESSO matched VASP's PBEsol barriers to a mean of 0.01 eV (under 1%). Faces of nearly the same energy can have very different barriers, and the search can miss a lower one. Between HfO₂, Hf₀.₅Zr₀.₅O₂ and ZrO₂ on one electrode, beyond the usual shift between those films, 30% of the barriers differed by over 0.25 eV (14% of their mean), and the worst by 2.5 eV, which can reverse the change on switching. So such a difference may come from the face that was found, and not from the film or electrode."], "members": [{"member": "6 cation planes", "r²SCAN+rVV10": 1.63, "PBEsol": 1.38, "LDA": 1.34, "RPBE": 1.44, "TASK": 1.96}, {"member": "8 cation planes", "r²SCAN+rVV10": 1.63, "PBEsol": 1.38, "LDA": 1.34, "RPBE": 1.44, "TASK": 1.96}, {"member": "10 cation planes", "r²SCAN+rVV10": 1.63, "PBEsol": 1.38, "LDA": 1.34, "RPBE": 1.44, "TASK": 1.96}], "agreement": {"margin": 0.05, "all methods": {"on_each_member's_sign": {"agree": 3, "disagree": 0}, "on_each_pair's_order": {"agree": 0, "disagree": 0, "too_close_to_tell": 3}}, "PBEsol against r²SCAN+rVV10": {"on_each_member's_sign": {"agree": 3, "disagree": 0}, "on_each_pair's_order": {"agree": 0, "disagree": 0, "too_close_to_tell": 3}, "mean_difference": -0.25, "mean_absolute_difference_as_percent_of_the_mean_size": 15.3, "mean_absolute_difference_in_changes_between_members_as_percent_of_their_mean_size": null}, "LDA against r²SCAN+rVV10": {"on_each_member's_sign": {"agree": 3, "disagree": 0}, "on_each_pair's_order": {"agree": 0, "disagree": 0, "too_close_to_tell": 3}, "mean_difference": -0.29, "mean_absolute_difference_as_percent_of_the_mean_size": 17.8, "mean_absolute_difference_in_changes_between_members_as_percent_of_their_mean_size": null}, "RPBE against r²SCAN+rVV10": {"on_each_member's_sign": {"agree": 3, "disagree": 0}, "on_each_pair's_order": {"agree": 0, "disagree": 0, "too_close_to_tell": 3}, "mean_difference": -0.19, "mean_absolute_difference_as_percent_of_the_mean_size": 11.7, "mean_absolute_difference_in_changes_between_members_as_percent_of_their_mean_size": null}, "TASK against r²SCAN+rVV10": {"on_each_member's_sign": {"agree": 3, "disagree": 0}, "on_each_pair's_order": {"agree": 0, "disagree": 0, "too_close_to_tell": 3}, "mean_difference": 0.33, "mean_absolute_difference_as_percent_of_the_mean_size": 20.2, "mean_absolute_difference_in_changes_between_members_as_percent_of_their_mean_size": null}}}, {"quantity": "the top electrode's electron barrier with the polarisation pointing away from it, less that with it pointing towards it, in eV", "methods_and_checks": ["Each is a shorted, periodic stack at 0 K, relaxed in r²SCAN+rVV10 in VASP from one domain, with interfaces that the learned potential PET-MAD proposed. The other methods are single points on that structure. The electrodes are strained onto the film, by amounts and in cells that can differ between members. An alloy is one ordered arrangement. A stack with an electrode of pure Fe, Co or Ni has collinear spin, and any other has no spin, even if it's magnetic. A barrier is the distance from the Fermi level to the film's band edge, extrapolated to its outermost cations along the straight line of the electrostatic potential at its middle's atoms, whose slope is the field. In a polar (001) fluorite that line is fitted with a tail from each face, which falls to 31% a plane, so its field is the one that the middle would have without the faces' distortions. A cubic electrode on a perovskite starts from one registry in both polarities, and otherwise each polarity has its own lowest interfaces. A change in their bonding can outweigh the imperfect screening, and reverse the sign. The barriers' changes on switching also miss our mark. Eight are a mean of 0.7 eV (130%) from measured ones, which is worse than guessing no change. SrRuO₃'s screening length on BaTiO₃ is 2.1 and 3.4 times two measured ones. An electrode twice as thick moved two stacks' changes by 0.05 eV (14 and 10%). Faces of nearly the same energy can have very different barriers, and the search can miss a lower one. Between HfO₂, Hf₀.₅Zr₀.₅O₂ and ZrO₂ on one electrode, beyond the usual shift between those films, 30% of the barriers differed by over 0.25 eV (14% of their mean), and the worst by 2.5 eV, which can reverse the change on switching. So such a difference may come from the face that was found, and not from the film or electrode."], "members": [{"member": "6 cation planes", "r²SCAN+rVV10": -0.23, "PBEsol": -0.19, "LDA": -0.2, "RPBE": -0.2, "TASK": -0.24}, {"member": "8 cation planes", "r²SCAN+rVV10": -0.26, "PBEsol": -0.23, "LDA": -0.23, "RPBE": -0.23, "TASK": -0.28}, {"member": "10 cation planes", "r²SCAN+rVV10": -0.25, "PBEsol": -0.22, "LDA": -0.22, "RPBE": -0.22, "TASK": -0.27}], "agreement": {"margin": 0.05, "all methods": {"on_each_member's_sign": {"agree": 3, "disagree": 0}, "on_each_pair's_order": {"agree": 0, "disagree": 0, "too_close_to_tell": 3}}, "PBEsol against r²SCAN+rVV10": {"on_each_member's_sign": {"agree": 3, "disagree": 0}, "on_each_pair's_order": {"agree": 0, "disagree": 0, "too_close_to_tell": 3}, "mean_difference": 0.0333, "mean_absolute_difference_as_percent_of_the_mean_size": 13.5, "mean_absolute_difference_in_changes_between_members_as_percent_of_their_mean_size": null}, "LDA against r²SCAN+rVV10": {"on_each_member's_sign": {"agree": 3, "disagree": 0}, "on_each_pair's_order": {"agree": 0, "disagree": 0, "too_close_to_tell": 3}, "mean_difference": 0.03, "mean_absolute_difference_as_percent_of_the_mean_size": 12.2, "mean_absolute_difference_in_changes_between_members_as_percent_of_their_mean_size": null}, "RPBE against r²SCAN+rVV10": {"on_each_member's_sign": {"agree": 3, "disagree": 0}, "on_each_pair's_order": {"agree": 0, "disagree": 0, "too_close_to_tell": 3}, "mean_difference": 0.03, "mean_absolute_difference_as_percent_of_the_mean_size": 12.2, "mean_absolute_difference_in_changes_between_members_as_percent_of_their_mean_size": null}, "TASK against r²SCAN+rVV10": {"on_each_member's_sign": {"agree": 3, "disagree": 0}, "on_each_pair's_order": {"agree": 0, "disagree": 0, "too_close_to_tell": 3}, "mean_difference": -0.0167, "mean_absolute_difference_as_percent_of_the_mean_size": 6.8, "mean_absolute_difference_in_changes_between_members_as_percent_of_their_mean_size": null}}}, {"quantity": "the top electrode's effective screening length, in Å", "methods_and_checks": ["Each is a shorted, periodic stack at 0 K, relaxed in r²SCAN+rVV10 in VASP from one domain, with interfaces that the learned potential PET-MAD proposed. The other methods are single points on that structure. The electrodes are strained onto the film, by amounts and in cells that can differ between members. An alloy is one ordered arrangement. A stack with an electrode of pure Fe, Co or Ni has collinear spin, and any other has no spin, even if it's magnetic. A barrier is the distance from the Fermi level to the film's band edge, extrapolated to its outermost cations along the straight line of the electrostatic potential at its middle's atoms, whose slope is the field. In a polar (001) fluorite that line is fitted with a tail from each face, which falls to 31% a plane, so its field is the one that the middle would have without the faces' distortions. The effective screening length is ε₀ times the barrier's change on switching, over the displacement field's. A cubic electrode on a perovskite starts from one registry in both polarities, and otherwise each polarity has its own lowest interfaces. A change in their bonding can outweigh the imperfect screening, and reverse the sign. The barriers' changes on switching also miss our mark. Eight are a mean of 0.7 eV (130%) from measured ones, which is worse than guessing no change. SrRuO₃'s screening length on BaTiO₃ is 2.1 and 3.4 times two measured ones. An electrode twice as thick moved two stacks' changes by 0.05 eV (14 and 10%). Faces of nearly the same energy can have very different barriers, and the search can miss a lower one. Between HfO₂, Hf₀.₅Zr₀.₅O₂ and ZrO₂ on one electrode, beyond the usual shift between those films, 30% of the barriers differed by over 0.25 eV (14% of their mean), and the worst by 2.5 eV, which can reverse the change on switching. So such a difference may come from the face that was found, and not from the film or electrode."], "members": [{"member": "6 cation planes", "r²SCAN+rVV10": -0.028}, {"member": "8 cation planes", "r²SCAN+rVV10": -0.033}, {"member": "10 cation planes", "r²SCAN+rVV10": -0.032}]}, {"quantity": "the field along the polarisation, in MV/cm", "methods_and_checks": ["Each is a shorted, periodic stack at 0 K, relaxed in r²SCAN+rVV10 in VASP from one domain, with interfaces that the learned potential PET-MAD proposed. The other methods are single points on that structure. The electrodes are strained onto the film, by amounts and in cells that can differ between members. An alloy is one ordered arrangement. A stack with an electrode of pure Fe, Co or Ni has collinear spin, and any other has no spin, even if it's magnetic. A barrier is the distance from the Fermi level to the film's band edge, extrapolated to its outermost cations along the straight line of the electrostatic potential at its middle's atoms, whose slope is the field. In a polar (001) fluorite that line is fitted with a tail from each face, which falls to 31% a plane, so its field is the one that the middle would have without the faces' distortions. A cubic electrode on a perovskite starts from one registry in both polarities, and otherwise each polarity has its own lowest interfaces. A change in their bonding can outweigh the imperfect screening, and reverse the sign. The barriers' changes on switching also miss our mark. Eight are a mean of 0.7 eV (130%) from measured ones, which is worse than guessing no change. SrRuO₃'s screening length on BaTiO₃ is 2.1 and 3.4 times two measured ones. An electrode twice as thick moved two stacks' changes by 0.05 eV (14 and 10%). Faces of nearly the same energy can have very different barriers, and the search can miss a lower one. Between HfO₂, Hf₀.₅Zr₀.₅O₂ and ZrO₂ on one electrode, beyond the usual shift between those films, 30% of the barriers differed by over 0.25 eV (14% of their mean), and the worst by 2.5 eV, which can reverse the change on switching. So such a difference may come from the face that was found, and not from the film or electrode."], "members": [{"member": "6 cation planes", "r²SCAN+rVV10": 1.54, "PBEsol": 1.31, "LDA": 1.34, "RPBE": 1.35, "TASK": 1.64}, {"member": "8 cation planes", "r²SCAN+rVV10": 1.25, "PBEsol": 1.1, "LDA": 1.09, "RPBE": 1.1, "TASK": 1.35}, {"member": "10 cation planes", "r²SCAN+rVV10": 0.95, "PBEsol": 0.83, "LDA": 0.83, "RPBE": 0.83, "TASK": 1.02}], "agreement": {"margin": 0.3, "all methods": {"on_each_member's_sign": {"agree": 3, "disagree": 0}, "on_each_pair's_order": {"agree": 1, "disagree": 0, "too_close_to_tell": 2}}, "PBEsol against r²SCAN+rVV10": {"on_each_member's_sign": {"agree": 3, "disagree": 0}, "on_each_pair's_order": {"agree": 1, "disagree": 0, "too_close_to_tell": 2}, "mean_difference": -0.167, "mean_absolute_difference_as_percent_of_the_mean_size": 13.4, "mean_absolute_difference_in_changes_between_members_as_percent_of_their_mean_size": 18.6}, "LDA against r²SCAN+rVV10": {"on_each_member's_sign": {"agree": 3, "disagree": 0}, "on_each_pair's_order": {"agree": 1, "disagree": 0, "too_close_to_tell": 2}, "mean_difference": -0.16, "mean_absolute_difference_as_percent_of_the_mean_size": 12.8, "mean_absolute_difference_in_changes_between_members_as_percent_of_their_mean_size": 13.6}, "RPBE against r²SCAN+rVV10": {"on_each_member's_sign": {"agree": 3, "disagree": 0}, "on_each_pair's_order": {"agree": 1, "disagree": 0, "too_close_to_tell": 2}, "mean_difference": -0.153, "mean_absolute_difference_as_percent_of_the_mean_size": 12.3, "mean_absolute_difference_in_changes_between_members_as_percent_of_their_mean_size": 11.9}, "TASK against r²SCAN+rVV10": {"on_each_member's_sign": {"agree": 3, "disagree": 0}, "on_each_pair's_order": {"agree": 1, "disagree": 0, "too_close_to_tell": 2}, "mean_difference": 0.09, "mean_absolute_difference_as_percent_of_the_mean_size": 7.2, "mean_absolute_difference_in_changes_between_members_as_percent_of_their_mean_size": 5.1}}}]}